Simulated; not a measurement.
{"material": "WSeS on MoTeS", "family": "stacked monolayers of transition-metal dichalcogenides", "design": {"first": "MoTeS", "second": "WSeS"}, "what": "The band offsets of one monolayer on another. The barrier for an electron is the second sheet's conduction edge less the first's, and for a hole the first's valence edge less the second's. Where a sheet's two faces are of different elements, the one named last faces the other sheet. A polar sheet's free structure may be given either way up. No sheet's stability was tested. Structures are Cartesian, in Å.", "method": "Each free sheet is relaxed in r²SCAN+rVV10 within its structure type, after a rough relaxation in PBEsol. Its band edges against the vacuum are HSE06's, with r²SCAN's shift by spin–orbit coupling. A slightly strained common cell, relaxed in r²SCAN+rVV10, adds the dipole that joining makes. It stands for a twisted or incommensurate stack, on which the spacing and binding depend. The sheets' mixing of states and screening of each other are left out, as are excitons, and an alloy is one ordered cell. All is in VASP, without spin polarisation.", "check_against_measurements": {"summary": "Five measured barriers for electrons, all between dichalcogenides of Mo, W or Pt, were missed by 0.07 eV on average, and the difference between two that share a sheet by 0.13 eV, against 0.29 for predicting no change. Three are differences of excitons' energies that neglect their binding, so are probably too small (Baranowski 2017, Catanzaro 2023, Zhao 2024), one is converted from a valence offset (Li 2021, with Goryca 2019's gaps), and the only one from tunnelling spectra was missed by 0.26 eV (Zhang 2025). No polar sheet, no sheet of Zr, Hf or Pd, and no gap or binding energy was checked.", "properties": {"barrier for electrons": {"bar": "missed, with only five measured junctions and four independent changes, where it asks for six of each (their error in a change was 0.13 eV, against 0.29 for predicting none)", "least_change_taken_as_resolved": "0.3 eV"}}, "failed": {"barrier for holes": "an error in a change of 1.12 eV, against a bar of 0.35 and 1.07 for predicting no change, mostly through three doubtful measurements among nine"}}, "first": {"name": "MoTeS", "formula": "MoTeS", "structure_type": "trigonal prisms, like MoS₂", "edges_against_the_facing_vacuum_eV": {"r2SCAN": {"valence": -6.036, "conduction": -4.918}, "HSE06": {"valence": -6.316, "conduction": -4.807}, "HSE06_with_spin_orbit_shift": {"valence": -6.302, "conduction": -4.812}}, "edges_in_this_cell's_zone": ["0.06 Å⁻¹ from Γ", "K"], "gap_eV": 1.49, "least_direct_gap_eV": 1.747, "vacuum_rise_from_far_to_facing_side_eV": 1.564, "before_relaxing": {"symbols": ["S", "Mo", "Te"], "cell": [[3.1571, 0.0, 0.0], [-1.57855, 2.734129, 0.0], [0.0, 0.0, 17.622371]], "positions": [[-0.0, 1.822753, 7.0], [0.0, 0.0, 8.576602], [-0.0, 1.822753, 10.622371]]}, "relaxed": {"symbols": ["S", "Mo", "Te"], "cell": [[3.353592, 0.0, 0.0], [-1.676796, 2.904296, 0.0], [0.0, 0.0, 17.358721]], "positions": [[-0.0, 1.936197, 7.0], [-0.0, 0.0, 8.468787], [-0.0, 1.936197, 10.358721]]}}, "second": {"name": "WSeS", "formula": "WSeS", "structure_type": "trigonal prisms, like MoS₂", "edges_against_the_facing_vacuum_eV": {"r2SCAN": {"valence": -5.966, "conduction": -4.127}, "HSE06": {"valence": -6.168, "conduction": -3.981}, "HSE06_with_spin_orbit_shift": {"valence": -5.938, "conduction": -4.034}}, "edges_in_this_cell's_zone": ["K", "K"], "gap_eV": 1.904, "least_direct_gap_eV": 1.904, "vacuum_rise_from_far_to_facing_side_eV": 0.709, "before_relaxing": {"symbols": ["S", "W", "Se"], "cell": [[3.1702, 0.0, 0.0], [-1.5851, 2.745474, 0.0], [0.0, 0.0, 17.387262]], "positions": [[0.0, 1.830316, 7.0], [0.0, 0.0, 8.583144], [0.0, 1.830316, 10.387262]]}, "relaxed": {"symbols": ["S", "W", "Se"], "cell": [[3.237731, 0.0, 0.0], [-1.618866, 2.803957, 0.0], [0.0, 0.0, 17.230382]], "positions": [[-0.0, 1.869305, 7.0], [-0.0, 0.0, 8.529773], [-0.0, 1.869305, 10.230382]]}}, "alignment": "type II, with electrons in MoTeS and holes in WSeS, 1.18 eV apart", "barriers_from_first_into_second_eV": {"electron": 0.726, "hole": -0.312}, "stack": {"principal_strains": [[0.0024, 0.0024], [-0.0024, -0.0024]], "spacing_A": 3.381, "rigid_binding_meV_per_A2": 17.68, "rise_of_second_sheet_by_the_dipole_eV": -0.051, "before_relaxing": {"symbols": ["S", "Mo", "Te", "S", "Mo", "Te", "S", "Mo", "Te", "S", "Mo", "Te", "S", "Mo", "Te", "S", "Mo", "Te", "S", "Mo", "Te", "S", "Mo", "Te", "S", "Mo", "Te", "S", "Mo", "Te", "S", "Mo", "Te", "S", "Mo", "Te", "S", "W", "Se", "S", "W", "Se", "S", "W", "Se", "S", "W", "Se", "S", "W", "Se", "S", "W", "Se", "S", "W", "Se", "S", "W", "Se", "S", "W", "Se", "S", "W", "Se", "S", "W", "Se", "S", "W", "Se", "S", "W", "Se"], "cell": [[11.645528, 0.0, 0.0], [-5.822765, 10.085324, 0.0], [0.0, 0.0, 23.991103]], "positions": [[-0.970461, 8.404437, 10.358721], [-2.911382, 8.404437, 8.889934], [-0.970461, 8.404437, 7.0], [-0.970461, 5.042662, 10.358721], [-2.911382, 5.042662, 8.889934], [-0.970461, 5.042662, 7.0], [1.940921, 6.723549, 10.358721], [-0.0, 6.723549, 8.889934], [1.940921, 6.723549, 7.0], [4.852303, 8.404437, 10.358721], [2.911382, 8.404437, 8.889934], [4.852303, 8.404437, 7.0], [1.940921, 3.361775, 10.358721], [-0.0, 3.361775, 8.889934], [1.940921, 3.361775, 7.0], [4.852303, 5.042662, 10.358721], [2.911382, 5.042662, 8.889934], [4.852303, 5.042662, 7.0], [-3.881843, 6.723549, 10.358721], [5.822764, 6.723549, 8.889934], [-3.881843, 6.723549, 7.0], [1.940921, 0.0, 10.358721], [0.0, 0.0, 8.889934], [1.940921, 0.0, 7.0], [4.852303, 1.680887, 10.358721], [2.911382, 1.680887, 8.889934], [4.852303, 1.680887, 7.0], [7.763685, 3.361775, 10.358721], [5.822764, 3.361775, 8.889934], [7.763685, 3.361775, 7.0], [7.763685, 0.0, 10.358721], [5.822764, 0.0, 8.889934], [7.763685, 0.0, 7.0], [-0.970461, 1.680887, 10.358721], [8.734146, 1.680887, 8.889934], [-0.970461, 1.680887, 7.0], [8.372288, 1.204392, 13.760721], [9.716003, 2.497382, 15.290494], [8.372288, 1.204392, 16.991103], [6.132763, 3.531775, 13.760721], [7.476479, 4.824765, 15.290494], [6.132763, 3.531775, 16.991103], [5.236954, 0.428598, 13.760721], [6.580669, 1.721588, 15.290494], [5.236954, 0.428598, 16.991103], [3.893239, 5.859157, 13.760721], [5.236954, 7.152147, 15.290494], [3.893239, 5.859157, 16.991103], [2.997429, 2.75598, 13.760721], [4.341144, 4.048971, 15.290494], [2.997429, 2.75598, 16.991103], [-3.721145, 9.738128, 13.760721], [3.445334, 0.945794, 15.290494], [-3.721145, 9.738128, 16.991103], [1.653714, 8.18654, 13.760721], [2.997429, 9.47953, 15.290494], [1.653714, 8.18654, 16.991103], [0.757904, 5.083363, 13.760721], [2.101619, 6.376353, 15.290494], [0.757904, 5.083363, 16.991103], [-0.137905, 1.980186, 13.760721], [1.20581, 3.273177, 15.290494], [-0.137905, 1.980186, 16.991103], [4.789048, 8.962334, 13.760721], [0.31, 0.17, 15.290494], [4.789048, 8.962334, 16.991103], [-1.481621, 7.410745, 13.760721], [-0.137905, 8.703736, 15.290494], [-1.481621, 7.410745, 16.991103], [9.268098, 4.307569, 13.760721], [-1.033715, 5.600559, 15.290494], [9.268098, 4.307569, 16.991103], [7.028573, 6.634951, 13.760721], [-3.27324, 7.927941, 15.290494], [7.028573, 6.634951, 16.991103]]}, "relaxed": {"symbols": ["S", "Mo", "Te", "S", "Mo", "Te", "S", "Mo", "Te", "S", "Mo", "Te", "S", "Mo", "Te", "S", "Mo", "Te", "S", "Mo", "Te", "S", "Mo", "Te", "S", "Mo", "Te", "S", "Mo", "Te", "S", "Mo", "Te", "S", "Mo", "Te", "S", "W", "Se", "S", "W", "Se", "S", "W", "Se", "S", "W", "Se", "S", "W", "Se", "S", "W", "Se", "S", "W", "Se", "S", "W", "Se", "S", "W", "Se", "S", "W", "Se", "S", "W", "Se", "S", "W", "Se", "S", "W", "Se"], "cell": [[11.645528, 0.0, 0.0], [-5.822765, 10.085324, 0.0], [0.0, 0.0, 23.973863]], "positions": [[-0.968026, 8.408553, 10.355236], [-2.910304, 8.404966, 8.887126], [-0.970679, 8.404343, 7.000898], [-0.970576, 5.043634, 10.358179], [-2.910137, 5.041538, 8.887883], [-0.970371, 5.042576, 7.001279], [1.941594, 6.721579, 10.358358], [0.000212, 6.7235, 8.889436], [1.940822, 6.723588, 7.001381], [4.852657, 8.399831, 10.347867], [2.910046, 8.403499, 8.888132], [4.852293, 8.404478, 7.000203], [1.93786, 3.363133, 10.356179], [-0.00062, 3.361998, 8.888633], [1.940918, 3.361857, 7.001046], [4.854975, 5.039939, 10.356188], [2.911606, 5.042949, 8.889012], [4.852296, 5.042886, 7.00084], [-3.877012, 6.723686, 10.350168], [5.823805, 6.722267, 8.887084], [-3.881813, 6.723611, 7.000345], [1.939728, 0.003277, 10.345922], [-0.001117, -0.000127, 8.88665], [1.940809, -2.3e-05, 7.0], [4.852061, 1.684029, 10.356523], [2.911422, 1.682983, 8.88733], [4.852131, 1.680941, 7.000702], [7.76392, 3.36083, 10.357956], [5.823493, 3.361956, 8.887407], [7.763767, 3.361759, 7.000793], [7.762231, -0.001448, 10.356716], [5.822286, 0.000965, 8.887722], [7.763559, -0.000152, 7.000812], [10.669645, 1.679521, 10.352219], [8.732712, 1.680114, 8.887323], [10.67518, 1.680734, 7.000513], [8.374747, 1.207124, 13.733104], [9.716447, 2.498926, 15.267542], [8.372347, 1.204578, 16.971539], [6.130357, 3.531767, 13.732944], [7.475809, 4.824166, 15.267392], [6.133233, 3.531762, 16.971764], [5.238392, 0.424544, 13.731956], [6.580908, 1.721147, 15.266306], [5.237129, 0.428508, 16.970959], [3.890414, 5.86133, 13.733269], [5.23538, 7.152369, 15.269971], [3.893187, 5.858858, 16.971692], [3.000683, 2.753889, 13.73405], [4.341578, 4.048941, 15.267081], [2.997508, 2.756175, 16.970907], [-3.719692, 9.734635, 13.744848], [3.447767, 0.944937, 15.268667], [-3.720484, 9.737839, 16.973863], [1.652703, 8.187261, 13.733981], [2.99628, 9.480803, 15.268781], [1.653108, 8.186936, 16.972048], [0.759005, 5.083768, 13.732325], [2.101349, 6.377279, 15.268296], [0.758108, 5.083449, 16.971771], [-0.132939, 1.982163, 13.738296], [1.2078, 3.274178, 15.268034], [-0.138227, 1.980805, 16.973054], [4.788525, 8.966525, 13.742565], [0.310681, 0.171137, 15.272266], [4.788615, 8.962106, 16.973787], [-1.483929, 7.407208, 13.73502], [-0.13861, 8.702878, 15.267317], [-1.481661, 7.410386, 16.972275], [-2.377932, 4.308765, 13.731753], [-1.033578, 5.599825, 15.267488], [-2.377588, 4.307679, 16.971229], [7.023111, 6.634834, 13.739071], [-3.273443, 7.925495, 15.270435], [7.02825, 6.634493, 16.97243]]}}, "run_times": ["r²SCAN+rVV10 relaxation of a free sheet in VASP, on 10×10 k-points, 2 runs (3 atoms): 328 to 472 s each on 16 vCPUs (Intel Xeon).", "r²SCAN and HSE06 bands of a free sheet in VASP, on 18×18 k-points, 2 runs (3 atoms): 262 to 591 s each on 16 vCPUs (AMD EPYC, Intel Xeon).", "r²SCAN bands of a free sheet with spin–orbit coupling in VASP, on 36×36 k-points, 2 runs (3 atoms): 470 to 524 s each on 16 vCPUs (AMD EPYC, Intel Xeon).", "r²SCAN+rVV10 search for the stack's spacing in VASP, on 2×2 k-points (75 atoms): 600 s on 60 vCPUs (Intel Xeon).", "r²SCAN+rVV10 relaxation of the stack in VASP, on 2×2 k-points (75 atoms): 684 s on 60 vCPUs (Intel Xeon).", "r²SCAN+rVV10 energy and dipole of the stack in VASP, on 2×2 k-points (75 atoms): 1,388 s on 60 vCPUs (AMD EPYC).", "r²SCAN+rVV10 energy and dipole of the stack's lower sheet in VASP, on 2×2 k-points (36 atoms): 247 s on 60 vCPUs (Intel Xeon).", "r²SCAN+rVV10 energy and dipole of the stack's upper sheet in VASP, on 2×2 k-points (39 atoms): 323 s on 60 vCPUs (Intel Xeon)."]}